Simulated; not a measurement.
{"formula": "Ca3Ga4Al4", "space_group": "Immm", "property": "optical response and colour of a metal", "method": {"name": "r²SCAN", "program": "dft", "known_error": "In our tests on 21 metals, its reflectance near 633 nm missed the measured one by 4 percentage points in the median, but by 19 to 28 in copper, TiN and AuAl₂, and in an earlier test by 38 in VN."}, "notes": ["The spectrum is that of independent particles, without local fields or spin–orbit coupling. The free electrons' damping isn't calculated, but taken as 0.1 eV. The transitions between bands are smeared by 0.1 eV, and their lifetimes, which would smooth peaks and dips, are left out.", "A reflectance is a flat surface's at normal incidence, and the colour is that of its mirror reflection in daylight. They and ε are means over polarisations. The film is free-standing and has that mean ε, and the sunlight is AM1.5G. The sphere is far smaller than the wavelength, and a value for a range is a mean over photon energy.", "The lowest plasmon is taken as the first energy at which ε₁ rises through zero with an ε₂ under 2, or under 5 if that zero is sharp. The strongest peak of energy loss can lie far higher. Over 8 eV ε₁ often grazes zero, so the plasmon can be many eV wide, and another zero could have counted. Its energy hasn't been tested against measurement."], "structure": {"cell": {"a": 4.547, "b": 6.902, "c": 14.493}, "sites": [["Ca", "2a", 0, 0, 0], ["Ca", "4j", 0.5, 0, 0.3785], ["Ga", "4h", 0, 0.1837, 0.5], ["Ga", "4i", 0, 0, 0.2206], ["Al", "8l", 0, 0.3079, 0.3338]], "relaxed_in": "r²SCAN", "starting_structure": "a calculated one from the Alexandria database"}, "values": {"unscreened_plasma_energy_of_free_electrons_eV": 3.25, "least_unscreened_plasma_energy_over_polarisations_eV": 2.42, "polarisation_of_plasmon_and_onset": "along a", "lowest_plasmon_eV": 13.45, "interband_onset_eV": null, "reflectance_percent": {"450 nm": 65, "550 nm": 63, "633 nm": 64, "650 nm": 63}, "permittivity_at_633_nm": {"ε1": -4.1, "ε2": 36}, "interband_ε2": {"0.5 eV": 33, "0.75 eV": 34, "1 eV": 33, "1.25 eV": 38, "1.5 eV": 43, "2 eV": 35, "3 eV": 18, "5 eV": 4.9}, "plasmonic_quality_−ε1/ε2_at_633_nm": 0.11, "colour_CIELAB": {"L*": 84, "a*": 1, "b*": -1, "C*": 2}, "sunlight_absorbed_by_an_opaque_piece_percent": 37, "daylight_through_a_10_nm_film_percent": 14, "width_of_hyperbolic_range_eV": 0.0, "absorption_of_a_small_sphere_in_water_um2_per_um3": {"400 to 700 nm": 10, "700 to 1350 nm": 3.3}, "mean_interband_ε2_from_800_to_2500_nm": 36}, "ground_state": {"method": "r²SCAN", "program": "dft", "energy_above_hull_meV_per_atom": 60, "magnetic_order": "none"}, "notes_on_the_results": {"notes": ["The free electrons' plasma energy is 3.25 eV (4.4 along a, 2.4 along b and 2.6 along c). The plasmon is given for light polarised along a, where the crystal conducts best. That polarisation's ε₁ first rises through zero at 1.73 eV, but with an ε₂ of 23 that is too damped to count as a plasmon. The lowest zero that is sharp, or has little loss, is the plasmon at 13.45 eV.", "Up to 8 eV, the mean ε₂ of the transitions between bands has a local peak of 43 at 1.5 eV. For light polarised along a, the ε₂ of the transitions between bands is already over 1 at 0.3 eV, the lowest energy that is looked at, so no onset is given. A clear window, in which it stays under 1 just above the plasmon, is looked for only where the plasmon lies under 5 eV.", "At 633 nm, by axis, ε is 0.69 + 24i along a, −9.6 + 45i along b and −3.3 + 41i along c. Depending on the polarisation, it reflects 56% along a, 69% along b and 66% along c, a contrast of 13 points.", "The absorption of a small sphere of it in water has no strong, clear peak between 0.5 and 5 eV, but rises to 102 μm² per μm³ by 5 eV. The sphere's plasmon needs ε₁ near −3.5 and a small ε₂.", "From 0.38 eV to 2.20 eV, ε₁ is negative for one polarisation and positive for another. But to count as hyperbolic it has to be larger in size than ε₂ in both, and no such range is 0.05 eV wide. Within that stretch it comes nearest at 0.53 eV, where ε is −27 + 62i along a, 14 + 31i along b and 11 + 28i along c."]}, "run_times": {"this_property": ["r²SCAN single point with independent-particle optics (11 atoms, 320 k-points, 160-point k-mesh for the optics, 129 bands, k·p interpolation between the k-points): 1.7 min on 4 vCPUs (AMD EPYC)."]}}